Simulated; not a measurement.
{"formula": "PdPtAuIn", "space_group": "F-43m", "property": "band gap", "method": {"name": "HSE06, without phonons or spin–orbit coupling", "program": "dft", "known_error": "In our tests HSE06 closed several narrow gaps, of up to 0.3 eV, and an optical one of 0.75 eV. A zero can also be false where the real crystal has a lower symmetry."}, "caution": "The crystal's structure or ground state is in some doubt; see the notes after the results.", "structure": {"cell": {"a": 6.457}, "sites": [["Pd", "4a", 0, 0, 0], ["Pt", "4b", 0.5, 0.5, 0.5], ["Au", "4c", 0.25, 0.25, 0.25], ["In", "4d", 0.75, 0.75, 0.75]], "relaxed_in": "r²SCAN", "starting_structure": "a calculated one from the Alexandria database"}, "values": {"band_gap_eV": 0.0, "band_gap_with_spin_orbit_eV": null}, "ground_state": {"method": "r²SCAN", "program": "dft", "energy_above_hull_meV_per_atom": 51, "band_gap_eV": 0.0, "band_gap_with_spin_orbit_eV": 0.0, "magnetic_order": "none"}, "notes_on_the_results": {"notes": ["HSE06 with spin–orbit coupling wasn't run, since so plain a metal would have no gap with it either.", "The remaining notes are on the crystal's structure and ground state.", "The crystal lies 51 meV per atom above another structure of this formula, one from Alexandria in space group Pmmm."]}, "run_times": {"this_property": ["HSE06 single point with band energies (4 atoms, 6×6×6 k-mesh, bands at 4 k-points): 13 s on 16 vCPUs (AMD EPYC)."]}}